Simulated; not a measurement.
{"formula": "Ca2Pt2InGa3", "space_group": "Cm", "property": "orbital make-up of the electronic states", "method": {"name": "r²SCAN, with Löwdin's projections of the states", "program": "our DFT code", "known_error": "In our tests on 61 crystals, our DFT code and VASP agreed within 0.05 eV on a centre and 1 point on a share nine times in ten, but another choice of orbitals often changes a share by 10 to 60% of itself, and typically moves a centre by 0.1 eV, or by 0.3 for an early metal's d and 0.7 for a metal's p."}, "notes": ["Our DFT code projects the states on free atoms' orbitals, made orthogonal by Löwdin's method, and our own script averages over energy, so counts and shares are approximate.", "A shell's centre is the mean energy of the middle 80% of its filled states, over all its element's atoms, and its marks are the means around their 10% and 90% points. Its count includes its share of the bonds, so a formally empty shell has one too.", "Energies are from the Fermi level, and states are counted down to −12 eV, or −17 for In 5s, In 5p, Ga 4s and Ga 4p. A shell may have gaps between its marks, so its centre is a mean and needn't be a level. Weight in a distant band can pull a mark far out, and the centre too.", "Densities of states are of both spins, and are converged to about 5%, except beside narrow peaks and in dips. Those at the Fermi level are averaged over about 0.1 eV, so beside a steep edge they take in its tail.", "The rest of the states lies in shells that aren't named, such as most elements' outer s, or in no orbital, as between the atoms. Most metals' empty p shells aren't projected on, so their neighbours' counts and shares take in part of that weight.", "The empty d shell of Ca is projected on for the shares, and not for the counts.", "The d shell of Ca is wide enough to take in part of the neighbours' states, so its weight at the Fermi level can be too high.", "These states are calculated without spin–orbit coupling, which would split In 5p and Pt 5d."], "structure": {"cell": {"a": 10.321, "b": 4.299, "c": 7.201, "beta": 90.57}, "sites": [["Ca", "2a", 0, 0, 0], ["Ca", "2a", 0.1426, 0, 0.5259], ["Pt", "2a", 0.2785, 0, 0.0103], ["Pt", "2a", 0.8552, 0, 0.5345], ["In", "2a", 0.4355, 0, 0.3187], ["Ga", "2a", 0.4222, 0, 0.7164], ["Ga", "2a", 0.7132, 0, 0.8292], ["Ga", "2a", 0.7244, 0, 0.2157]], "relaxed_in": "r²SCAN", "starting_structure": "a calculated one from the Open Quantum Materials Database"}, "values": {"filled_shells": {"Pt 5d": {"electrons_per_atom": 9.1, "centre_eV": -3.59, "lower_mark_eV": -5.0, "upper_mark_eV": -2.1}, "In 5s": {"electrons_per_atom": 1.2, "centre_eV": -5.76, "lower_mark_eV": -8.7, "upper_mark_eV": -1.5}, "In 5p": {"electrons_per_atom": 2.3, "centre_eV": -3.01, "lower_mark_eV": -7.3, "upper_mark_eV": -0.4}, "Ga 4s": {"electrons_per_atom": 1.3, "centre_eV": -6.42, "lower_mark_eV": -9.0, "upper_mark_eV": -1.7}, "Ga 4p": {"electrons_per_atom": 2.4, "centre_eV": -3.01, "lower_mark_eV": -7.0, "upper_mark_eV": -0.5}}, "states_at_the_fermi_level_per_eV_per_atom": 0.4, "mean_states_per_eV_per_atom_in_ranges_from_the_fermi_level": {"−1.5 to 0 eV": 0.42, "−0.3 to 0 eV": 0.4, "0 to 0.3 eV": 0.38, "0 to 1.5 eV": 0.3}, "shares_at_the_fermi_level_percent": {"Ga 4p": 39, "Ca 3d": 20, "In 5p": 13, "Pt 5d": 13, "Ga 4s": 5, "In 5s": 2, "the rest": 9}, "states_at_the_fermi_level_per_eV_per_atom_of_its_element": {"Ca 3d": 0.31, "Pt 5d": 0.2, "In 5s": 0.055, "In 5p": 0.42, "Ga 4s": 0.054, "Ga 4p": 0.41}}, "ground_state": {"method": "r²SCAN", "program": "our DFT code", "energy_above_hull_meV_per_atom": 11, "magnetic_order": "none"}, "notes_on_the_results": {"notes": ["Within 1.5 eV of the Fermi level the density of states, per eV and atom and averaged over about 0.1 eV, is highest (0.55) at −0.80 eV. Within 1.5 eV of the Fermi level it is lowest (0.22) at +1.30 eV."]}, "run_times": {"this_property": ["Our DFT code, r²SCAN single point with density of states, 2 runs (8 atoms, 405 k-points, 2,601-point k-mesh for the density of states): 64 to 77 s each on 16 vCPUs (AMD EPYC).", "Of these, the runs added for the analysis of the shells (methods run: r²SCAN) used 17 vCPU-minutes.", "Of these, the runs added for the analysis of the Fermi level (methods run: r²SCAN) used 21 vCPU-minutes.", "A calculation may also rest on runs that weren't added for it."]}}